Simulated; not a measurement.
{"formula": "ScAs3O9", "space_group": "Cc", "property": "electronic permittivity and Born charges", "method": {"name": "HSE06 perturbation theory, with the ions held, on the structure from r²SCAN", "program": "dft", "known_error": "In our tests of HSE06 on 19 crystals without moments, the electronic permittivity was typically 2% from the measured one, and at worst 35% too low."}, "notes": ["The indices and the reflectance, at normal incidence, hold well below the gap and above the vibrations, and the polarisability is by Clausius and Mossotti's relation. A single permittivity is a mean over directions, and the single index and the reflectance follow from the mean electronic permittivity. The principal indices are listed lowest first, and the birefringence is their spread.", "Tensors have x along a and y in the plane of a and b, and a Born tensor is that of the atom at its site's listed position, with a row for each direction of the field. An element's sites are numbered in the structure's order.", "The structure's stability wasn't tested in HSE06.", "The remaining notes are on the crystal's structure and ground state.", "The gap in r²SCAN is typically 20 to 30% too narrow, by our tests."], "values": {"electronic_permittivity": 2.85, "refractive_index": 1.69, "principal_refractive_indices": [1.676, 1.689, 1.703], "birefringence": 0.027, "reflectance_below_the_gap": 0.066, "electronic_polarisability_Å3_per_formula_unit": 17.5, "electronic_permittivity_tensor": [[2.89, 0, -0.03], [0, 2.85, 0], [-0.03, 0, 2.82]], "born_charges_e": [{"site": "Sc", "mean": 4.3, "tensor": [[4.44, -0.01, -0.83], [0.18, 4.26, -0.08], [0.81, -0.2, 4.2]]}, {"site": "As1", "mean": 3.82, "tensor": [[3.66, 0.82, -0.07], [-0.61, 3.74, -0.23], [-0.24, 0.19, 4.06]]}, {"site": "As2", "mean": 3.81, "tensor": [[3.88, -0.41, 0.19], [0.54, 4.23, 0.25], [-0.15, -0.19, 3.32]]}, {"site": "As3", "mean": 3.79, "tensor": [[3.9, 0.03, 0.52], [-0.11, 3.7, -0.36], [-0.6, 0.55, 3.76]]}, {"site": "O1", "mean": -1.72, "tensor": [[-2.49, 0.38, 0.71], [0.47, -1.24, -0.27], [0.51, -0.27, -1.42]]}, {"site": "O2", "mean": -1.72, "tensor": [[-1.19, 0.14, 0.03], [-0.02, -1.86, 0.97], [-0.01, 0.95, -2.12]]}, {"site": "O3", "mean": -1.8, "tensor": [[-2.0, -1.06, 0.37], [-1.04, -2.28, 0.44], [0.49, 0.52, -1.12]]}, {"site": "O4", "mean": -1.72, "tensor": [[-1.65, -0.59, -0.43], [-0.64, -1.96, -0.69], [-0.59, -0.64, -1.56]]}, {"site": "O5", "mean": -1.79, "tensor": [[-1.96, 1.2, 0.15], [1.06, -2.33, -0.23], [0.37, -0.41, -1.07]]}, {"site": "O6", "mean": -1.8, "tensor": [[-1.23, 0.22, -0.61], [0.37, -1.37, 0.87], [-0.57, 0.8, -2.81]]}, {"site": "O7", "mean": -1.72, "tensor": [[-1.65, 0.58, -0.68], [0.69, -1.78, 0.75], [-0.64, 0.6, -1.73]]}, {"site": "O8", "mean": -1.71, "tensor": [[-1.15, -0.09, -0.06], [0.02, -1.85, -0.88], [0.05, -1.02, -2.12]]}, {"site": "O9", "mean": -1.75, "tensor": [[-2.56, -0.66, 0.7], [-0.55, -1.28, 0.31], [0.57, 0.18, -1.4]]}]}, "structure": {"cell": {"a": 14.098, "b": 6.803, "c": 10.083, "beta": 127.53}, "sites": [["Sc", "4a", 0, 0.2323, 0], ["As", "4a", 0.1373, 0.107, 0.8233], ["As", "4a", 0.2382, 0.4435, 0.7203], ["As", "4a", 0.3606, 0.0791, 0.6731], ["O", "4a", 0.0259, 0.1107, 0.8338], ["O", "4a", 0.1296, 0.0526, 0.1952], ["O", "4a", 0.1483, 0.3425, 0.7673], ["O", "4a", 0.1521, 0.3935, 0.0761], ["O", "4a", 0.2519, 0.2579, 0.6124], ["O", "4a", 0.2784, 0.0954, 0.0162], ["O", "4a", 0.3664, 0.488, 0.3941], ["O", "4a", 0.4019, 0.0255, 0.3474], ["O", "4a", 0.4621, 0.1721, 0.6605]], "relaxed_in": "r²SCAN", "starting_structure": "a calculated one from the Alexandria database"}, "ground_state": {"method": "r²SCAN", "program": "dft", "energy_above_hull_meV_per_atom": 20, "magnetic_order": "none"}, "run_times": {"this_property": ["HSE06 single point (26 atoms, 12 k-points): 24 s on 16 vCPUs (AMD EPYC).", "HSE06 DFPT permittivity and Born charges with their ground state (26 atoms, 12 k-points, further k-points of its own for the field's response): 83 s on 16 vCPUs (AMD EPYC).", "Together these used 29 vCPU-minutes."]}}